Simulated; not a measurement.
{"material": "amorphous Sn₅₈Zn₂₇W₁₅ oxide", "nominal_atomic_percent": {"O": 65.28, "Sn": 20.14, "W": 5.21, "Zn": 9.38}, "how_its_cells_were_made": "The learned potential PET-MAD-S 1.6 cooled 6 melts of about 99 atoms (starting temperature 3200 to 3400 K) at 70 to 76 K/ps, with its pressure corrected to DFT's, to 45% of their starting temperature, and then to 300 K in a few ps. VASP, in r²SCAN+rVV10 without spin, then relaxed each glass's atoms and volume at 0 K. Springs kept the hot anions from pairing. So fast a quench leaves more disorder than a real glass has, and the composition may really crystallise or unmix.", "cell": "Number 5 of 6. One cell's values scatter about the glass's.", "atoms_in_the_cell": {"O": 65, "Sn": 20, "W": 5, "Zn": 10}, "structure": {"method": "A learned potential's quench, last relaxed in r²SCAN+rVV10 by our DFT code.", "cubic_cell_side_angstrom": 10.902, "positions_angstrom": {"O": [[4.06, 3.52, 6.25], [0.07, 10.62, 1.29], [9.47, 0.7, 9.6], [6.83, 4.57, 7.92], [0.79, 3.8, 5.44], [0.88, 2.47, 8.88], [4.06, 0.46, 4.77], [10.39, 2.98, 0.51], [4.27, 4.29, 1.08], [3.64, 0.15, 9.13], [7.53, 7.12, 8.34], [8.84, 5.18, 2.61], [2.67, 3.21, 3.12], [2.36, 1.93, 0.73], [7.01, 9.9, 3.11], [6.81, 3.28, 5.75], [6.12, 4.98, 3.13], [4.03, 10.69, 2.14], [3.52, 5.5, 3.77], [1.7, 7.37, 9.42], [0.26, 5.01, 7.92], [7.12, 1.9, 8.77], [7.96, 2.89, 3.49], [9.6, 1.96, 6.67], [9.69, 8.38, 9.67], [9.24, 4.59, 5.83], [5.2, 8.82, 6.12], [6.67, 0.66, 4.95], [3.7, 7.09, 0.88], [9.69, 0.42, 4.06], [8.13, 1.43, 1.46], [6.38, 10.35, 9.15], [2.1, 8.92, 2.82], [10.57, 2.84, 3.04], [4.24, 8.05, 8.93], [1.63, 4.35, 10.75], [4.76, 8.41, 3.3], [1.0, 10.56, 9.43], [5.04, 2.64, 3.48], [10.67, 6.41, 4.3], [1.81, 6.08, 6.07], [5.59, 5.46, 9.83], [1.38, 0.81, 3.66], [7.41, 6.5, 5.08], [2.75, 9.48, 0.26], [5.78, 1.35, 10.81], [2.31, 8.81, 7.21], [3.1, 5.24, 8.64], [10.22, 9.97, 7.32], [10.15, 7.09, 6.72], [9.75, 5.65, 10.51], [4.47, 2.85, 9.21], [0.62, 5.18, 2.09], [5.24, 1.13, 7.18], [5.52, 8.93, 0.8], [7.93, 8.78, 6.25], [8.23, 9.92, 0.45], [10.84, 8.96, 4.63], [1.03, 0.8, 6.34], [8.99, 3.9, 8.87], [7.48, 3.95, 0.31], [4.77, 6.22, 6.84], [8.76, 7.79, 2.82], [0.04, 7.66, 1.44], [7.19, 6.99, 0.27]], "Sn": [[0.36, 10.09, 3.11], [8.04, 3.01, 7.37], [2.94, 6.92, 7.55], [1.18, 3.23, 1.73], [7.76, 5.43, 9.76], [7.71, 0.74, 10.47], [9.1, 8.45, 7.84], [10.81, 0.87, 8.06], [7.89, 0.84, 3.4], [8.85, 3.32, 1.71], [10.78, 4.02, 9.71], [5.43, 9.9, 4.52], [7.65, 4.65, 4.44], [7.38, 8.57, 1.57], [5.19, 2.04, 5.42], [6.44, 7.36, 6.58], [4.83, 4.46, 7.97], [5.28, 7.33, 10.5], [0.08, 1.91, 4.89], [2.55, 9.3, 9.18]], "W": [[4.45, 4.31, 2.85], [10.88, 5.46, 6.25], [10.31, 6.39, 2.56], [5.29, 0.84, 8.94], [3.64, 8.97, 1.91]], "Zn": [[2.64, 5.96, 10.58], [0.04, 7.17, 10.39], [10.13, 9.97, 10.61], [0.89, 9.67, 6.16], [5.64, 3.36, 10.9], [9.01, 8.19, 4.76], [2.61, 2.76, 9.82], [3.2, 1.25, 3.14], [1.67, 0.26, 0.34], [2.64, 4.4, 5.18]]}}, "density": {"method": "The volume that VASP's r²SCAN+rVV10 gave after the learned potential's quench.", "known_error": "It was 4% from the measured density (root mean square) in 45 oxide glasses and dense films.", "g_per_cm3": 6.39}, "thermal_conductivity": {"method": "Calculated by the harmonic theory of Allen and Feldman, in r²SCAN+rVV10 without spin, by our plane-wave PAW DFT code. That relaxed the cell's atoms again at its volume, to 0.003 eV/Å, and found its force constants by perturbation theory, at 500 eV and Γ. They were interpolated to 4×4×4 wavevectors, with the long-ranged forces of the Born charges. A mode's diffusivity sums its couplings to the others by the heat flux, and we gave that sum's delta function a Gaussian's standard deviation of 1.1 meV, which is four spacings of the lower half of the modes. The modes have Bose–Einstein statistics, and the structure is frozen at every temperature. Anharmonicity, the long free paths of sound waves, any electrons' heat and a film's interfaces are left out.", "known_error": "It usually reads low, and it failed its check on films. For about 55 bulk oxide glasses at room temperature, it gave a median 0.8 of the measured value, and 0.65 to 1.1 for eight in ten. About a quarter of those were measured as diffusivities, which we multiplied by our own heat capacities. For 19 oxide and nitride films the median was 0.8 too, but that range was 0.5 to 1.6, and it predicted the changes between one laboratory's films no better than assuming none. In–Zn and In–Ga–Zn oxides read 0.45 to 0.75, and no oxide of Hf or Zr could be checked. Other temperatures are nearly unchecked, and the cold values can be much lower still, as Si₃N₄'s was at 100 K.", "at_300_k_w_per_m_k": 0.704, "along_x_y_and_z_at_300_k_w_per_m_k": [0.701, 0.693, 0.719], "by_temperature_w_per_m_k": {"100 K": 0.389, "150 K": 0.513, "200 K": 0.599, "250 K": 0.661, "300 K": 0.704, "400 K": 0.759, "500 K": 0.79, "600 K": 0.808}}, "dielectric_response": {"method": "Perturbation theory in r²SCAN+rVV10 by our DFT code, on a shifted 2×2×2 mesh, with the ions' part from the harmonic modes at Γ. One soft mode can dominate that part in a cell.", "known_error": "These weren't themselves checked against measurements. In 356 oxide cells both constants were a median 2% above those of a method in VASP, whose static constant erred by about 25% against measured oxides. That one was 1.6 to 1.8 times too high for five of nine films with much La or Zr, and only 0.4 to 0.6 of the four highest measured constants, those of Nb₂O₅, SrTa₂O₆, LaLuO₃ and a bismuth borate.", "electronic_dielectric_constant": 4.18, "static_dielectric_constant": 13.1, "mean_born_charges_e": {"O": -2.08, "Sn": 4.15, "W": 5.92, "Zn": 2.24}}, "run_times": ["r²SCAN+rVV10 relaxation, perturbation theory with a field and Allen–Feldman sums in our DFT code (100 atoms): 617 s on 16 vCPUs (AMD EPYC)."]}